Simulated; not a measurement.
{"formula": "Y3IrIn3Si2", "space_group": "P-62m", "property": "orbital make-up of the electronic states", "method": {"name": "r²SCAN, with Löwdin's projections of the states", "program": "our DFT code", "known_error": "In our tests on 61 crystals, our DFT code and VASP agreed within 0.05 eV on a centre and 1 point on a share nine times in ten, but another choice of orbitals often changes a share by 10 to 60% of itself, and typically moves a centre by 0.1 eV, or by 0.3 for an early metal's d and 0.7 for a metal's p."}, "notes": ["Our DFT code projects the states on free atoms' orbitals, made orthogonal by Löwdin's method, and our own script averages over energy, so counts and shares are approximate.", "A shell's centre is the mean energy of the middle 80% of its filled states, over all its element's atoms, and its marks are the means around their 10% and 90% points. Its count includes its share of the bonds, so a formally empty shell has one too.", "Energies are from the Fermi level, and states are counted down to −12 eV, or −17 for Y 4d, In 5s, In 5p and Si 3p. A shell may have gaps between its marks, so its centre is a mean and needn't be a level. Weight in a distant band can pull a mark far out, and the centre too.", "Densities of states are of both spins, and are converged to about 5%, except beside narrow peaks and in dips. Those at the Fermi level are averaged over about 0.1 eV, so beside a steep edge they take in its tail.", "The rest of the states lies in shells that aren't named, such as most elements' outer s, or in no orbital, as between the atoms. Most metals' empty p shells aren't projected on, so their neighbours' counts and shares take in part of that weight.", "The d shell of Y is wide enough to take in part of the neighbours' states, so its weight in the filled states and at the Fermi level can be too high.", "These states are calculated without spin–orbit coupling, which would split In 5p and Ir 5d."], "values": {"filled_shells": {"Y 4d": {"electrons_per_atom": 2.1, "centre_eV": -2.73, "lower_mark_eV": -7.1, "upper_mark_eV": -0.6}, "Ir 5d": {"electrons_per_atom": 8.1, "centre_eV": -2.84, "lower_mark_eV": -4.2, "upper_mark_eV": -1.7}, "In 5s": {"electrons_per_atom": 1.0, "centre_eV": -6.77, "lower_mark_eV": -9.6, "upper_mark_eV": -2.7}, "In 5p": {"electrons_per_atom": 2.2, "centre_eV": -3.79, "lower_mark_eV": -8.3, "upper_mark_eV": -1.1}, "Si 3p": {"electrons_per_atom": 3.1, "centre_eV": -3.09, "lower_mark_eV": -6.2, "upper_mark_eV": -1.5}}, "states_at_the_fermi_level_per_eV_per_atom": 0.22, "mean_states_per_eV_per_atom_in_ranges_from_the_fermi_level": {"−1.5 to 0 eV": 0.35, "−0.3 to 0 eV": 0.2, "0 to 0.3 eV": 0.28, "0 to 1.5 eV": 0.56}, "shares_at_the_fermi_level_percent": {"Y 4d": 60, "In 5p": 17, "Ir 5d": 8, "Si 3p": 7, "In 5s": 2, "the rest": 7}, "states_at_the_fermi_level_per_eV_per_atom_of_its_element": {"Y 4d": 0.41, "Ir 5d": 0.16, "In 5s": 0.011, "In 5p": 0.11, "Si 3p": 0.068}}, "structure": {"cell": {"a": 7.214, "c": 4.31}, "sites": [["Y", "3f", 0.4066, 0, 0], ["Ir", "1a", 0, 0, 0], ["In", "3g", 0.7538, 0, 0.5], ["Si", "2d", "1/3", "2/3", 0.5]], "relaxed_in": "r²SCAN", "starting_structure": "a calculated one from the Alexandria database"}, "ground_state": {"method": "r²SCAN", "program": "our DFT code", "energy_above_hull_meV_per_atom": 59, "magnetic_order": "none"}, "notes_on_the_results": {"notes": ["Within 1.5 eV of the Fermi level the density of states, per eV and atom and averaged over about 0.1 eV, is highest (0.88) at +1.20 eV. Within 1.5 eV of the Fermi level it is lowest (0.20) at −0.20 eV."]}, "run_times": {"this_property": ["Our DFT code, r²SCAN single point with density of states (9 atoms, 288 k-points, 1,815-point k-mesh for the density of states): 19 s on 16 vCPUs (AMD EPYC)."]}}